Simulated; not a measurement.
{"formula": "BaIn2Si3O10", "space_group": "P2_1/m", "property": "large polarons", "method": {"name": "r²SCAN, by Fröhlich's model and Feynman's solution of it, from the band masses, the Born charges and the vibrations at Γ", "program": "dft", "known_error": "In our tests on six simple semiconductors and halides, the electrons' coupling lay within 20% of the value that follows from measurements in five (listed by Devreese, arXiv:cond-mat/0004497) and was half of it in CuCl (whose measured phonon we took from memory), and holes, edges of d or f bands and compounds of Pb, Bi or Po weren't tested."}, "notes": ["Spin–orbit coupling is left out. Where an edge is made of the levels of In, other than s levels, it can change that carrier's mass severalfold, and the other values change with the mass.", "Masses are in electron masses, at the polar phonons' energy from each band edge, and α is the Fröhlich coupling. The model leaves out short-range forces, which can trap a carrier whatever its α.", "Here k is in the reciprocal vectors of the cell that is given.", "The remaining notes are on the crystal's structure and ground state.", "The gap in r²SCAN is typically 20 to 30% too narrow, by our tests."], "structure": {"cell": {"a": 5.34, "b": 11.995, "c": 6.651, "beta": 106.5}, "sites": [["Ba", "2e", 0.2442, 0.25, 0.4781], ["In", "4f", 0.1569, 0.6, 0.1785], ["Si", "2e", 0.423, 0.25, 0.0115], ["Si", "4f", 0.3005, 0.5569, 0.709], ["O", "2e", 0.122, 0.25, 0.8686], ["O", "2e", 0.6387, 0.25, 0.8828], ["O", "4f", 0.0952, 0.5475, 0.8535], ["O", "4f", 0.1493, 0.6177, 0.4921], ["O", "4f", 0.4399, 0.0592, 0.6918], ["O", "4f", 0.4612, 0.1419, 0.1651]], "relaxed_in": "r²SCAN", "starting_structure": "a guess, made by putting other elements into another crystal's structure, and relaxing or resizing it with learned potentials"}, "values": {"electron_frohlich_coupling": 2.3, "electron_polaron_binding_meV": 131, "electron_polaron_mass_m_e": 0.69, "hole_frohlich_coupling": null, "hole_polaron_binding_meV": null, "hole_polaron_mass_m_e": null, "mean_longitudinal_polar_phonon_meV": 55}, "ground_state": {"method": "r²SCAN", "program": "dft", "energy_above_hull_meV_per_atom": 0, "magnetic_order": "none"}, "notes_on_the_results": {"notes": ["ε∞ is 3.18 and ε₀ is 9.47, and 1/ε∞ − 1/ε₀, as a mean over directions, is 0.208. The longitudinal polar modes that screen most lie between 24 and 136 meV. One mean stands for them only roughly.", "Electrons, at Γ: the conductivity mass is 0.44, and α uses ⟨√m⟩² = 0.43. Summed over the polar modes, α is 2.30, and with a mean phonon of 55 meV the length √(ħ/2mω) is 12.6 Å. The polaron is bound by 131 meV, and its mass is 0.69.", "Holes, at the zone-boundary point k = (0, 0, 0.5): the conductivity mass is 5.7, and α uses ⟨√m⟩² = 5.6. Summed over the polar modes, α is 8.18, and with a mean phonon of 56 meV the length √(ħ/2mω) is 3.5 Å. The polaron is bound by 559 meV, and its mass is 270. With the band's anisotropy, the coupling adds to the polaron's mass, to first order, as α = 9.98 would in a round band. By direction and band, the masses run from about 3.1 to 17 or more, so one mass stands for them only roughly. The polaron's binding and mass are unsure, since so strongly coupled a carrier may well trap itself and hop, which a large polaron's model doesn't describe. Many carriers would lie further from the edge than the band was followed, so the conductivity mass and the polaron's mass are rough. None of these numbers for the holes counts as a value, since in r²SCAN another valley at a point near k = (0.5, 0, −0.04), or a flat stretch of the band, lies within 0.05 eV of their edge, and the model leaves that out.", "Each band within 0.12 eV of an edge is calculated out to 0.4 Å⁻¹ from it, and interpolated smoothly between the calculated directions. The conductivity mass is from the carriers' mean squared speed in those bands, by Boltzmann's weights. Their kT is set to two fifths of the phonons' energy, so that a parabolic band's current would be carried at that energy.", "For the coupling and the range of masses, a band is taken as a parabola in each direction, which understates α and the polaron's mass where it flattens further out. Where it doesn't reach the phonons' energy, the parabola is fitted where it comes nearest to that, and is rough. In the coupling, a split-off band counts by its Boltzmann factor at 300 K, or is left out if it's over 0.04 eV away and flat in some direction. A polaron's mass is the conductivity mass times the factor that Feynman's whole solution gives for the ellipsoid that best fits its band."]}, "run_times": {"this_property": ["r²SCAN DFPT Γ-point phonons, permittivity and Born charges with their ground state (32 atoms, 24 k-points, further k-points of its own for the field's response): 57 s on 16 vCPUs (AMD EPYC).", "r²SCAN single point with band energies, 5 runs (32 atoms, 24 k-points): from 6 s (bands at 22 k-points) to 44 s (bands at 105 k-points) on 16 vCPUs, summing to 1.8 min.", "Together these used 44 vCPU-minutes."]}}